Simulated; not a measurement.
{"formula": "PdNpBr6", "space_group": "C2/m", "property": "orbital make-up of the electronic states", "method": {"name": "r²SCAN+rVV10, with Löwdin's projections of the states", "program": "our DFT code", "known_error": "In our tests on 61 crystals, our DFT code and VASP agreed within 0.05 eV on a centre and 1 point on a share nine times in ten, but another choice of orbitals often changes a share by 10 to 60% of itself, and typically moves a centre by 0.1 eV, or by 0.3 for an early metal's d and 0.7 for a metal's p."}, "notes": ["Our DFT code projects the states on free atoms' orbitals, made orthogonal by Löwdin's method, and our own script averages over energy, so counts and shares are approximate.", "A shell's centre is the mean energy of the middle 80% of its filled states, over all its element's atoms, and its marks are the means around their 10% and 90% points. Its count includes its share of the bonds, so a formally empty shell has one too.", "Energies are from the valence-band top, and states are counted down to −12 eV, or −17 for Np 6d and Br 4p. A shell may have gaps between its marks, so its centre is a mean and needn't be a level. Weight in a distant band can pull a mark far out, and the centre too.", "In reality the 5f states of Np are much changed by spin–orbit coupling and by correlation, which are left out, so their figures are only a rough guide.", "The shares of the highest filled and the lowest empty state are means over any states that are degenerate with them. Those within 0.3 eV can differ, since a flatter band nearby can outweigh that state.", "The rest of the states lies in shells that aren't named, such as most elements' outer s, or in no orbital, as between the atoms. Most metals' empty p shells aren't projected on, so their neighbours' counts and shares take in part of that weight.", "The d shell of Np is wide enough to take in part of the neighbours' states, so its weight in the filled states can be too high.", "These states are calculated without spin–orbit coupling, which would split Br 4p.", "The remaining notes are on the crystal's structure and ground state.", "A partly filled 5f shell has several states in r²SCAN, and a calculation can end in one that is up to 0.1 eV per atom above the lowest, with another gap and another ranking of the magnetic orders.", "The ground state's moments on neptunium are the spins alone, without the orbital moments that spin–orbit coupling brings. The real moments on neptunium, and their order, may be quite different, or they may vanish.", "r²SCAN puts the filled 5f levels of neptunium too high and the empty ones too low, so the real gap may be much wider than r²SCAN's, as it was by 1.5 to 2 eV in our tests of three dioxides.", "r²SCAN+rVV10 can choose the wrong magnetic order, or give one to a crystal that really has none."], "values": {"filled_shells": {"Pd 4d": {"electrons_per_atom": 8.9, "centre_eV": -1.87, "lower_mark_eV": -4.3, "upper_mark_eV": -0.3}, "Np 6d": {"electrons_per_atom": 2.2, "centre_eV": null, "lower_mark_eV": null, "upper_mark_eV": -1.4}, "Np 5f": {"electrons_per_atom": 3.9, "centre_eV": -0.74, "lower_mark_eV": -1.9, "upper_mark_eV": -0.2}, "Br 4p": {"electrons_per_atom": 5.2, "centre_eV": -2.23, "lower_mark_eV": -4.0, "upper_mark_eV": -0.7}}, "shares_within_0.3_eV_of_the_valence_band_top_percent": {"Np 5f": 36, "Br 4p": 34, "Pd 4d": 27, "Np 6d": 1, "the rest": 2}, "shares_within_0.3_eV_of_the_conduction_band_bottom_percent": {"Br 4p": 48, "Pd 4d": 35, "Np 5f": 13, "the rest": 3}, "shares_of_the_highest_filled_state_percent": {"Pd 4d": 34, "Br 4p": 34, "Np 5f": 28, "the rest": 4}, "shares_of_the_lowest_empty_state_percent": {"Br 4p": 47, "Pd 4d": 36, "Np 5f": 13, "the rest": 4}}, "structure": {"cell": {"a": 6.981, "b": 11.13, "c": 7.602, "beta": 122.19}, "sites": [["Pd", "2a", 0, 0, 0], ["Np", "2c", 0, 0, 0.5], ["Br", "4i", 0.4527, 0, 0.7295], ["Br", "8j", -0.0114, 0.1648, 0.7753]], "relaxed_in": "r²SCAN+rVV10", "starting_structure": "a calculated one from the Alexandria database"}, "ground_state": {"method": "r²SCAN+rVV10", "program": "our DFT code", "energy_above_hull_meV_per_atom": 22, "magnetic_order": "antiferromagnetic"}, "notes_on_the_results": {"notes": ["Part of Np 6d lies far down, among the s bands, which pull its lower mark down to −14.5 eV, and can pull its centre too, which comes out at −4.42 eV, so neither is given as a value."]}, "run_times": {"this_property": ["Our DFT code, r²SCAN+rVV10 single point with density of states (16 atoms, 75 k-points, 500-point k-mesh for the density of states, spin-polarised): 2.6 min on 16 vCPUs (Intel Xeon)."]}}